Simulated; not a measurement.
{"formula": "In2S3", "space_group": "R-3c", "property": "relaxed structure and formation energy", "method": {"name": "r²SCAN", "program": "dft", "known_error": "On compounds other than oxides and halides in our tests, it missed measured formation enthalpies by 0.06 eV per atom and volumes by 1.6% on average. Its competing phases and elements may have used one too. Put on one zero, their energies agreed within 0.13 meV per atom in nine of ten, but about one magnetic run in fifty ended in another state."}, "notes": ["A learned potential took the relaxation's first steps, and DFT finished it. No distortion of lower symmetry was looked for, except any that an order of spins or orbitals brings, so the crystal may be unstable against one.", "The hull is built from a list of measured and predicted phases of these elements, in the same method. Most of those were relaxed by a learned potential and then loosely by DFT, which in a few left the potential's cell as it was.", "The measured crystal that matches it was made under high pressure, and may be only metastable at normal pressure.", "The formation energy is relative to tetragonal In and orthorhombic S₈.", "A real form can lie above another if it is made at high pressure or temperature. DFT can also misrank two forms, as r²SCAN puts rutile above anatase, and hcp Co above bcc."], "structure": {"cell": {"a": 6.6, "c": 17.729}, "sites": [["In", "12c", 0, 0, 0.1456], ["S", "18e", 0.2996, 0, 0.25]], "relaxed_in": "r²SCAN", "before_relaxation": {"source": "a measured one from the Crystallography Open Database", "space_group": "R-3c", "cell": {"a": 6.561, "c": 17.57}, "sites": [["In", "12c", 0, 0, 0.145], ["S", "18e", 0.31, 0, 0.25]]}}, "values": {"formation_energy_eV_per_atom": -0.746, "energy_above_hull_meV_per_atom": 21, "cohesive_energy_eV_per_atom": 3.48, "band_gap_eV": 1.01, "gap_is_direct": false, "least_direct_gap_eV": 1.24, "density_g_per_cm3": 4.85, "volume_Å3_per_atom": 22.3, "magnetic_order": "none", "dimensions_of_bonding": 3, "is_polar": false, "nearest_neighbours_Å": {"In–S": 2.57}, "neighbours": {"In": "6 S (3 at 2.57 and 3 at 2.71 Å) [InS₆ octahedron, angles 78 to 103°]", "S": "4 In (2 at 2.57 and 2 at 2.71 Å)"}, "shortest_distances_of_other_pairs_Å": {"In–In": 3.7}, "lowest_mixture_of_other_formulas": [{"formula": "In11S16", "space_group": "P-4m2", "share_of_atoms": 0.982, "formation_energy_eV_per_atom": -0.744, "structure_is_from": "the Materials Project"}, {"formula": "S", "share_of_atoms": 0.018}], "energy_above_that_mixture_meV_per_atom": -15}, "measured": ["Measured at an unlisted temperature: a = 6.561 Å and c = 17.570 Å (Zeitschrift für Naturforschung B 33, 463, 1978; COD 7221366). That crystal was made under high pressure. The relaxed volume is 2.1% larger. In the measured cell, the relaxed fractional coordinates put every atom within 0.07 Å of its measured place.", "Measured on In2S3 (β, I41/amd): band gap 2.0 eV.", "Measured on In2S3 (I41/amd): band gap 2.1 eV.", "Measured on In2S3 (I41/amd): cohesive energy 3.45 eV per atom (heats of formation).", "Measured on In2S3 (β, I41/amd): density 4.63 g/cm³ (300 K).", "Measured on In2S3 (I41/amd): density 4.63 g/cm³.", "Measured on In2S3 (I41/amd): formation enthalpy -355.6 kJ/mol, or -0.7371 eV/atom (298 K).", "Measured on In2S3 (I41/amd): formation enthalpy -82.8 kcal/mol (Knudsen mass spectrometry).", "Measured on In2S3 (β, tetragonal, spinel type, I41/amd): smallest direct gap 2.03 eV.", "Measured on In2S3 (β, I41/amd): smallest direct gap 2.03 eV (300 K, optical).", "Measured: volume 21.83 Å³/atom (diffraction)."], "notes_on_the_results": {"notes": ["Through its 6 S, In shares a face with 1 In, edges with 3 In, and corners with 9 In (In–S–In 118 to 132°).", "The crystal lies 21 meV per atom above another structure of this formula, a measured one (COD 4000813) in space group I4_1/amd. That structure has a formation energy of −0.767 eV per atom and 24.1 Å³ per atom, and is listed with 40 atoms in its primitive cell. On its own mesh of k-points, that structure's gap is 1.4 eV in r²SCAN.", "The relaxed crystal is itself among the listed phases, one from the Materials Project, and the Materials Project or the COD lists a sample in its space group.", "No moments survive from a start with parallel spins.", "The band gap is indirect, from a point near k = (0.17, 0.17, 0) to Γ. The least direct gap lies at Γ. Here k is in the reciprocal axes of the conventional cell.", "At its size, the gap in r²SCAN is typically 20 to 40% too narrow, by our tests, and can be under half the real one."]}, "run_times": {"relaxation_and_ground_state": ["r²SCAN single point, 2 runs (10 atoms): 5 s (50 k-points, spin-polarised) and 5 s (6×6×6 k-mesh) on 4 vCPUs.", "r²SCAN relaxation (10 atoms, 50 k-points, 5 steps): 8 s on 4 vCPUs (Intel Xeon Platinum 8488C).", "r²SCAN single point with band energies, 2 runs (10 atoms, 50 k-points): 8 s (bands at 51 k-points) and 8 s (bands at 18 k-points) on 4 vCPUs (Intel Xeon 6975P-C).", "Together these used 2.3 vCPU-minutes."]}}